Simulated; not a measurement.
{"formula": "Sr3AsN", "space_group": "Pnma", "property": "phonon spectrum", "method": {"name": "harmonic phonons by finite displacements in r²SCAN+rVV10", "program": "Our DFT code for the forces and phonopy 4.13 for the interpolation, with our own scripts for the force constants and sums", "known_error": "In our tests of r²SCAN on insulators without moments, the highest optical frequency at Γ, without any longitudinal shift, was typically 1.3% from the measured one (91 crystals) and the entropy at 298 K 1.2% (62), with nine in ten within about 6 and 4%, but one soft polar mode was 30% too low."}, "notes": ["The force constants are from frozen waves at 8 distinct wavevectors, on a superlattice that is at least 14 Å across.", "The LO–TO splitting is from Born charges and ε∞ found by perturbation theory in our DFT code with r²SCAN.", "The optical frequencies at Γ are without the shift of the longitudinal modes.", "The sums over the modes are given whether or not the crystal survives to each temperature, and leave out anharmonicity and thermal expansion.", "An instability between the calculated wavevectors could be missed, as could a weak one to a uniform strain.", "The Debye temperature is that of a Debye spectrum with the same mean frequency, and can lie far from the usual one, which rests on the sound waves.", "The dispersion's lines are in the reciprocal axes of the conventional cell, and run from Γ up to the wave that doubles the primitive cell. A point with * is interpolated, which is least sure for the lowest branches, and can make a real mode imaginary. At ζ = 0 the longitudinal modes have their shift for that direction.", "Wavevectors q are in the reciprocal axes of the conventional cell.", "The remaining notes are on the crystal's structure and ground state.", "The gap in r²SCAN+rVV10 is typically 20 to 30% too narrow, by our tests."], "values": {"has_imaginary_modes": false, "highest_frequency_cm-1": 432, "optical_frequencies_at_gamma_cm-1": [47, 51, 54, 56, 58, 62, 69, 70, 71, 82, 83, 84, 87, 88, 90, 98, 109, 111, 111, 112, 117, 117, 118, 120, 121, 122, 123, 123, 127, 132, 136, 138, 143, 143, 146, 147, 152, 159, 164, 165, 166, 170, 184, 204, 220, 263, 265, 267, 274, 285, 292, 378, 381, 392, 394, 403, 431], "highest_longitudinal_frequency_at_gamma_cm-1": 432, "frequencies_at_zone_boundary_cm-1": {"q = (0, 1/2, 1/2)": [32, 32, 47, 47, 50, 50, 60, 60, 63, 63, 68, 68, 90, 90, 90, 90, 98, 98, 99, 99, 104, 104, 105, 105, 118, 118, 125, 125, 127, 127, 133, 133, 141, 141, 143, 143, 144, 144, 152, 152, 153, 153, 156, 156, 193, 193, 193, 193, 332, 332, 334, 334, 342, 342, 345, 345, 373, 373, 376, 376], "q = (1/2, 0, 1/2)": [35, 35, 40, 40, 57, 57, 67, 67, 73, 73, 76, 76, 84, 84, 87, 87, 90, 90, 98, 98, 110, 110, 118, 118, 121, 121, 124, 124, 126, 126, 130, 130, 135, 135, 139, 139, 148, 148, 157, 157, 158, 158, 163, 163, 183, 183, 207, 207, 274, 274, 276, 276, 291, 291, 380, 380, 390, 390, 423, 423], "q = (0, 0, 1/2)": [40, 40, 50, 50, 55, 55, 60, 60, 63, 63, 71, 71, 77, 77, 79, 79, 93, 93, 100, 100, 104, 104, 114, 114, 121, 121, 122, 122, 126, 126, 135, 135, 137, 137, 140, 140, 147, 147, 156, 156, 157, 157, 158, 158, 184, 184, 201, 201, 285, 285, 328, 328, 340, 340, 347, 347, 378, 378, 403, 403], "q = (1/2, 1/2, 0)": [41, 41, 41, 41, 53, 53, 53, 53, 67, 67, 67, 67, 94, 94, 94, 94, 99, 99, 99, 99, 109, 109, 109, 109, 121, 121, 121, 121, 134, 134, 134, 134, 141, 141, 141, 141, 148, 148, 148, 148, 152, 152, 152, 152, 191, 191, 191, 191, 336, 336, 336, 336, 340, 340, 340, 340, 376, 376, 376, 376], "q = (0, 1/2, 0)": [41, 41, 43, 43, 54, 54, 58, 58, 60, 60, 73, 73, 75, 75, 80, 80, 84, 84, 107, 107, 108, 108, 113, 113, 121, 121, 124, 124, 129, 129, 132, 132, 134, 134, 138, 138, 148, 148, 155, 155, 160, 160, 165, 165, 174, 174, 209, 209, 270, 270, 271, 271, 358, 358, 381, 381, 386, 386, 415, 415], "q = (1/2, 0, 0)": [43, 43, 53, 53, 54, 54, 60, 60, 60, 60, 73, 73, 75, 75, 83, 83, 100, 100, 104, 104, 108, 108, 117, 117, 120, 120, 124, 124, 124, 124, 136, 136, 139, 139, 142, 142, 145, 145, 153, 153, 156, 156, 156, 156, 181, 181, 200, 200, 285, 285, 332, 332, 340, 340, 347, 347, 376, 376, 404, 404], "q = (1/2, 1/2, 1/2)": [46, 46, 46, 46, 53, 53, 53, 53, 75, 75, 75, 75, 82, 82, 82, 82, 96, 96, 96, 96, 111, 111, 111, 111, 120, 120, 120, 120, 137, 137, 137, 137, 142, 142, 142, 142, 149, 149, 149, 149, 155, 155, 155, 155, 194, 194, 194, 194, 277, 277, 277, 277, 350, 350, 350, 350, 398, 398, 398, 398]}, "dispersion_cm-1": {"(ζ, 0, 0)": {"ζ = 0": [0, 0, 0, 47, 51, 54, 56, 58, 62, 69, 70, 72, 82, 83, 84, 87, 90, 98, 98, 110, 111, 111, 113, 117, 118, 120, 121, 122, 123, 123, 127, 131, 132, 136, 138, 143, 143, 147, 149, 152, 159, 164, 165, 166, 170, 184, 204, 220, 263, 267, 274, 285, 292, 359, 378, 392, 393, 394, 403, 432], "ζ = 1/4*": [30, 32, 40, 46, 51, 55, 55, 64, 69, 69, 70, 76, 77, 79, 81, 82, 84, 92, 98, 106, 113, 113, 116, 117, 117, 120, 123, 126, 127, 128, 132, 132, 137, 137, 137, 145, 145, 146, 149, 154, 155, 159, 163, 165, 168, 186, 197, 214, 276, 286, 288, 298, 305, 359, 378, 379, 379, 383, 401, 420], "ζ = 1/2": [43, 43, 53, 53, 54, 54, 60, 60, 60, 60, 73, 73, 75, 75, 83, 83, 100, 100, 104, 104, 108, 108, 117, 117, 120, 120, 124, 124, 124, 124, 136, 136, 139, 139, 142, 142, 145, 145, 153, 153, 156, 156, 156, 156, 181, 181, 200, 200, 285, 285, 332, 332, 340, 340, 347, 347, 376, 376, 404, 404]}, "(0, ζ, 0)": {"ζ = 0": [0, 0, 0, 47, 51, 54, 56, 58, 66, 69, 70, 71, 82, 83, 84, 87, 88, 90, 98, 109, 111, 111, 117, 117, 118, 120, 121, 122, 123, 123, 127, 132, 136, 138, 138, 143, 143, 146, 147, 152, 159, 164, 165, 167, 170, 184, 204, 220, 263, 265, 274, 277, 292, 368, 378, 381, 392, 403, 407, 431], "ζ = 1/4*": [22, 23, 38, 49, 50, 52, 55, 56, 62, 68, 69, 74, 76, 78, 80, 82, 91, 93, 103, 105, 110, 110, 113, 118, 119, 121, 122, 125, 125, 125, 126, 134, 135, 136, 141, 142, 145, 147, 147, 155, 161, 163, 163, 168, 169, 181, 204, 216, 265, 266, 273, 275, 315, 373, 380, 382, 390, 392, 408, 426], "ζ = 1/2": [41, 41, 43, 43, 54, 54, 58, 58, 60, 60, 73, 73, 75, 75, 80, 80, 84, 84, 107, 107, 108, 108, 113, 113, 121, 121, 124, 124, 129, 129, 132, 132, 134, 134, 138, 138, 148, 148, 155, 155, 160, 160, 165, 165, 174, 174, 209, 209, 270, 270, 271, 271, 358, 358, 381, 381, 386, 386, 415, 415]}, "(0, 0, ζ)": {"ζ = 0": [0, 0, 0, 47, 51, 54, 56, 58, 62, 69, 71, 74, 82, 83, 87, 87, 88, 90, 100, 109, 111, 111, 113, 117, 118, 120, 121, 122, 123, 123, 127, 127, 132, 136, 143, 143, 146, 147, 147, 152, 159, 164, 165, 166, 171, 184, 204, 220, 265, 267, 274, 285, 292, 352, 381, 389, 392, 394, 408, 431], "ζ = 1/4*": [30, 31, 41, 52, 54, 55, 55, 62, 63, 68, 71, 72, 73, 76, 77, 85, 86, 91, 99, 101, 109, 111, 113, 114, 119, 120, 125, 125, 125, 130, 130, 131, 138, 140, 141, 143, 144, 147, 149, 155, 155, 159, 162, 164, 173, 187, 198, 214, 276, 286, 289, 300, 303, 351, 378, 380, 381, 382, 404, 418], "ζ = 1/2": [40, 40, 50, 50, 55, 55, 60, 60, 63, 63, 71, 71, 77, 77, 79, 79, 93, 93, 100, 100, 104, 104, 114, 114, 121, 121, 122, 122, 126, 126, 135, 135, 137, 137, 140, 140, 147, 147, 156, 156, 157, 157, 158, 158, 184, 184, 201, 201, 285, 285, 328, 328, 340, 340, 347, 347, 378, 378, 403, 403]}}, "density_of_states": {"bin_width_cm-1": 25, "percent_of_modes": [0, 6, 14, 12, 15, 18, 10, 4, 2, 0, 1, 4, 3, 3, 3, 6, 2, 0]}, "mean_frequency_cm-1": 159, "mean_frequency_by_element_cm-1": {"Sr": 116, "As": 110, "N": 339}, "debye_temperature_of_the_mean_frequency_K": 305, "widest_gap_cm-1": 43, "branch_groups": [{"branches": 48, "range_cm-1": [0, 220], "kinetic_energy_percent": {"Sr": 74, "As": 25}}, {"branches": 12, "range_cm-1": [263, 432], "kinetic_energy_percent": {"N": 97}}], "zero_point_energy_meV_per_atom": 29.6, "vibrational_free_energy_meV_per_atom": {"50 K": 29, "100 K": 23, "200 K": 1, "298 K": -33, "600 K": -178, "1000 K": -431}, "vibrational_entropy_J_per_K_mol_atoms": {"50 K": 5.4, "100 K": 14.6, "200 K": 28.2, "298 K": 37.2, "600 K": 54.1, "1000 K": 66.7}, "isochoric_heat_capacity_J_per_K_mol_atoms": {"50 K": 9.5, "100 K": 16.8, "200 K": 21.8, "298 K": 23.4, "600 K": 24.5, "1000 K": 24.8}, "isochoric_specific_heat_at_298_K_J_per_g_K": 0.332, "mean_on_site_force_constant_N_per_m": {"Sr": 82, "As": 60, "N": 98}, "rms_displacement_along_one_axis_at_298_K_Å": {"Sr": 0.112, "As": 0.116, "N": 0.092}, "rms_displacement_along_one_axis_at_0_K_Å": {"Sr": 0.046, "As": 0.049, "N": 0.062}, "rms_displacement_by_axis_at_298_K_Å": {"Sr": {"a": 0.113, "b": 0.111, "c": 0.113}, "As": {"a": 0.118, "b": 0.11, "c": 0.118}, "N": {"a": 0.092, "b": 0.091, "c": 0.094}}}, "structure": {"cell": {"a": 7.204, "b": 10.139, "c": 7.126}, "sites": [["Sr", "4c", 0.0159, 0.25, 0.0636], ["Sr", "8d", 0.21, 0.0336, 0.7096], ["As", "4c", 0.4642, 0.25, 0.9929], ["N", "4a", 0, 0, 0]], "relaxed_in": "r²SCAN+rVV10", "starting_structure": "a calculated one from the Open Quantum Materials Database"}, "ground_state": {"method": "r²SCAN+rVV10", "program": "our DFT code", "energy_above_hull_meV_per_atom": 0, "magnetic_order": "none"}, "notes_on_the_results": {"notes": ["The zone's boundary is listed only where a wave doubles the cell. The softest mode there has 78% of its kinetic energy on Sr and 21% on As. Sr moves furthest.", "The remaining notes are on the crystal's structure and ground state.", "An estimate puts this formula's other structure higher. It rests on a stored DFT result in VASP's r²SCAN+rVV10, shifted by a fit to the scale of our DFT code's r²SCAN+rVV10. Only the shift depends on a structure that a learned potential relaxed."]}, "run_times": {"this_property": ["Our DFT code, r²SCAN+rVV10 single point, 81 runs: from 15 s (20 atoms, 64 k-points) to 72 s (40 atoms, 32 k-points) on 16 vCPUs (AMD EPYC), summing to 60 min.", "Our DFT code, r²SCAN DFPT permittivity and Born charges with their ground state (20 atoms, 54 k-points, further k-points of its own for the field's response): 53 s on 16 vCPUs (AMD EPYC).", "phonopy, phonon spectrum and thermal properties from given force constants (20 atoms): 3 s on 4 vCPUs (AMD EPYC).", "phonopy, phonon density of states from given force constants (20 atoms): 2 s on 4 vCPUs (AMD EPYC).", "phonopy, phonon dispersion from given force constants (20 atoms): 2 s on 4 vCPUs (AMD EPYC).", "Together these used 16 vCPU-hours."]}}